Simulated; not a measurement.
{"formula": "Ac2MgTiS6", "space_group": "C2/m", "property": "orbital make-up of the electronic states", "method": {"name": "r²SCAN, with Löwdin's projections of the states", "program": "our DFT code", "known_error": "In our tests on 61 crystals, our DFT code and VASP agreed within 0.05 eV on a centre and 1 point on a share nine times in ten, but another choice of orbitals often changes a share by 10 to 60% of itself, and typically moves a centre by 0.1 eV, or by 0.3 for an early metal's d and 0.7 for a metal's p."}, "notes": ["Our DFT code projects the states on free atoms' orbitals, made orthogonal by Löwdin's method, and our own script averages over energy, so counts and shares are approximate.", "A shell's centre is the mean energy of the middle 80% of its filled states, over all its element's atoms, and its marks are the means around their 10% and 90% points. Its count includes its share of the bonds, so a formally empty shell has one too.", "The shares of the highest filled and the lowest empty state are means over any states that are degenerate with them. Those within 0.3 eV can differ, since a flatter band nearby can outweigh that state.", "The rest of the states lies in shells that aren't named, such as most elements' outer s, or in no orbital, as between the atoms. Most metals' empty p shells aren't projected on, so their neighbours' counts and shares take in part of that weight.", "The d shell of Ac is wide enough to take in part of the neighbours' states, so its weight in the filled states can be too high.", "The f shell of Ac is empty in the free atom, so its count is mixed in from other states, and its weight in the filled states depends much on the projection.", "r²SCAN puts the empty f levels of Ac too low, so their share of the lowest empty states can be too high.", "The values leave out spin–orbit coupling.", "The remaining notes are on the crystal's structure and ground state.", "The gap in r²SCAN is typically 20 to 30% too narrow, by our tests."], "structure": {"cell": {"a": 11.789, "b": 6.735, "c": 6.976, "beta": 125.28}, "sites": [["Mg", "2a", 0, 0, 0], ["Ac", "4i", 0.2495, 0, 0.7351], ["Ti", "2d", 0, 0.5, 0.5], ["S", "4i", 0.257, 0, 0.167], ["S", "8j", 0.0502, 0.2521, 0.308]], "relaxed_in": "r²SCAN", "starting_structure": "a calculated one from the Alexandria database"}, "values": {"filled_shells": {"Ac 6d": {"electrons_per_atom": 1.7, "centre_eV": null, "lower_mark_eV": null, "upper_mark_eV": -1.0}, "Ac 5f": {"electrons_per_atom": 0.5, "centre_eV": -3.39, "lower_mark_eV": -11.8, "upper_mark_eV": -0.9}, "Ti 3d": {"electrons_per_atom": 2.5, "centre_eV": null, "lower_mark_eV": null, "upper_mark_eV": -1.5}, "S 3p": {"electrons_per_atom": 4.8, "centre_eV": -2.31, "lower_mark_eV": -4.1, "upper_mark_eV": -0.7}}, "shares_within_0.3_eV_of_the_valence_band_top_percent": {"S 3p": 94, "Ti 3d": 2, "Ac 6d": 1, "Ac 5f": 1, "the rest": 2}, "shares_within_0.3_eV_of_the_conduction_band_bottom_percent": {"Ti 3d": 79, "S 3p": 10, "Ac 6d": 5, "Ac 5f": 1, "the rest": 5}, "shares_of_the_highest_filled_state_percent": {"S 3p": 97, "Ac 6d": 1, "the rest": 2}, "shares_of_the_lowest_empty_state_percent": {"Ti 3d": 84, "S 3p": 4, "Ac 6d": 3, "Ac 5f": 3, "the rest": 6}}, "ground_state": {"method": "r²SCAN", "program": "our DFT code", "energy_above_hull_meV_per_atom": 22, "magnetic_order": "none"}, "notes_on_the_results": {"notes": ["Part of Ac 6d lies far down, among the s bands, which pull its lower mark down to −12.0 eV, and can pull its centre too, which comes out at −4.31 eV, so neither is given as a value.", "Part of Ti 3d lies far down, among the s bands, which pull its lower mark down to −7.5 eV, and can pull its centre too, which comes out at −3.04 eV, so neither is given as a value.", "Energies are from the valence-band top, and states are counted down to −12 eV, or −17 for Ac 6d, Ti 3d and S 3p. A shell may have gaps between its marks, so its centre is a mean and needn't be a level. Weight in a distant band can pull a mark far out, and the centre too."]}, "run_times": {"this_property": ["Our DFT code, r²SCAN single point with density of states (10 atoms, 5×5×5 k-mesh, 10×10×10 k-mesh for the density of states): 63 s on 16 vCPUs (Intel Xeon)."]}}